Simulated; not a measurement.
{"formula": "AgZn2F5", "space_group": "Cmcm", "property": "spin–orbit splittings at the band edges", "method": {"name": "r²SCAN with spin–orbit coupling", "program": "dft", "known_error": "In our tests on 11 semiconductors with no atom heavier than tellurium, r²SCAN's split-off energies were typically 5% under the measured ones (in Carrier and Wei, arXiv:cond-mat/0403409), while its gaps are usually too narrow, and its spin splittings have had only one test against measurement (Sakano et al., arXiv:1205.3005)."}, "notes": ["The bands, and so the gap, were made self-consistent with spin–orbit coupling, with no atom moved.", "The crystal has an inversion, which with time reversal keeps every level twofold, so no band's spins are split.", "Coordinates of k are in the reciprocal axes of the conventional cell.", "The remaining notes are on the crystal's structure and ground state.", "r²SCAN puts Cu's and Ag's filled d levels too high, so such a compound's gap is typically 1 to 2 eV too narrow, and can close."], "structure": {"cell": {"a": 3.978, "b": 10.273, "c": 10.075}, "sites": [["Ag", "4c", 0, 0.0649, 0.25], ["Zn", "8f", 0, 0.3576, 0.061], ["F", "4c", 0, 0.3036, 0.25], ["F", "8f", 0, 0.1742, 0.5335], ["F", "8f", 0, 0.4533, 0.6162]], "relaxed_in": "r²SCAN", "starting_structure": "a calculated one from the Alexandria database"}, "values": {"r²SCAN_gap_without_the_coupling_eV": 1.88, "r²SCAN_gap_with_the_coupling_eV": 1.83, "valence_top_at": "near k = (0, 0.5, 0)", "conduction_bottom_at": "Γ", "valence_spin_splitting_meV": 0, "valence_spin_splitting_coefficient_α_eV_Å": 0, "conduction_spin_splitting_meV": 0, "conduction_spin_splitting_coefficient_α_eV_Å": 0}, "ground_state": {"method": "r²SCAN", "program": "dft", "energy_above_hull_meV_per_atom": 34, "magnetic_order": "none"}, "notes_on_the_results": {"notes": ["Without the coupling, neither edge is a threefold level that lies clear of the other bands, so no split-off energy is given."]}, "run_times": {"this_property": ["r²SCAN+SOC single point with band energies (16 atoms, 48 k-points, with a search for the band edges over many further k-points): 18 s on 16 vCPUs (AMD EPYC)."]}}